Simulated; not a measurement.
{"series": "the passivants of one O vacancy (at O226, a vacancy of O) in a stack of HfO₂ on Si(001), by the passivant", "what_changes": "the passivant", "about": "These values are gathered from the members' own records, and the series may have further members that aren't given here. A pair of members is compared in the methods that have both. The methods disagree on it if two put it in opposite orders, each by more than any stated margin, and it's otherwise too close to tell if one is within that margin. Signs are counted likewise. A percentage is null where the mean size is within the margin. Agreement between methods doesn't show that they're right.", "quantities": [{"quantity": "the binding energy against the free atoms or radicals, in eV, with the Fermi level at mid-gap in Si", "methods_and_checks": ["Plane-wave PAW DFT, with waves that fade out about a cutoff of 510 eV and end at 561, the one k-point (¼, ¼, ¼) and 0.01 eV of Gaussian smearing. The meta-GGA r²SCAN and the screened hybrid HSE06 each relaxed all the atoms, at a fixed lattice. The learned potential PET-MAD proposed the forms. Each defect is in its lowest held charge, and a group such as OH is whole unless a note says otherwise. A layer's band edges are calculated apart, in the same functional on a k-mesh, and lined up by the potential at its inner atoms. They are the bulk material's, and lack a thin layer's confinement, though a monolayer's are those of the lone sheet. A crystal's have r²SCAN's shift from spin–orbit coupling, which nothing else has, and a glass's lie in the tails of its bands. Against 10 measured activation energies of H₂'s reaction with dangling bonds and of the H's loss, with zero-point terms, HSE06 was 0.35 eV off on average (16% of their size). That missed our marks, but beat predicting no change between like cases. The others' mean misses were: HISS 0.36 eV (17%), r²SCAN 0.39 eV (18%). At the Si and Ge of a channel, its barriers counted from H₂ in the gas were on average 0.33 eV too low (21%), and its energies to free an H atom 0.48 eV too high (18%). Some of the measured barriers count from H₂ dissolved in the oxide, which could move that first error by 0.1 eV (6%) either way. Those are all in Si, SiGe, SiC or SiO₂, and no other material's, passivant's or step's energy was checked. r²SCAN's anharmonic X–H stretches were on average 2.6% from 12 measured ones, some of them on free surfaces. That failed our check, as it did no better between like cases than predicting no change. Against 10 measured levels of dangling bonds at Si and SiC under SiO₂, HSE06 was 0.58 eV off on average (28% of the gap). That failed our check, as it did no better between like cases than predicting no change. On Si its +1/0 levels were on average 0.31 eV too low (28%), and its 0/−1 levels 0.13 eV too high (12%). On SiC those of a C adatom over a second-layer C, which may not be the measured centre, were 2.01 eV too high (62%). Against 46 measured levels of main-group defects in bulk crystals, placed in the middle of such stacks' channels, HSE06 gave a value for 43, and was 0.13 eV off on average (7% of the gap). That missed our marks, but beat predicting no change between like cases. Against 24 measured levels of transition metals placed likewise, HSE06 was 0.18 eV off on average (13% of the gap). That passed our check. Against 9 measured levels in insulators, which are less surely assigned, HSE06 gave a value for 7, and was 0.54 eV off on average (8% of the insulator's calculated gap), mostly too low. That missed our marks, but beat predicting no change between like cases. Against 36 measured valence offsets at insulators, HSE06 was 0.73 eV off on average (36% of their size), mostly too low. That missed our marks, but beat predicting no change between like cases. HSE06's isotropic hyperfine couplings were a median of 22% from 9 measured ones. That missed our marks, but beat predicting no change between like cases. For HfO₂ on Si(001), the HSE06 barrier for holes from Si into amorphous HfO₂, as a mean over its interfaces, is 0.20 eV (8%) under the median of 6 laboratories' measurements, which span 0.6 eV. For HfO₂ on Si(001), the HSE06 barrier for electrons from the valence edge of Si into amorphous HfO₂, as a mean over its interfaces, is 0.07 eV (2%) under one laboratory's measurement. "], "members": [{"member": "2 H", "note": "At mid-gap HSE06 has the charge +2 when bare, and +2 with the passivant. Bare: In HSE06's charge +2 the atoms that have moved or rebonded reach nearly or right across the cell, so that form may need its own periodic images. In HSE06's charge +4 the passivant has left the vacancy's neighbours, and bonds only to O112 and O193. The stack's own O177 lies within 1.2 Å of the vacant site, so that charge's energies and levels aren't those of an open vacancy. Bare: In r²SCAN charge +2 lies 1.36 eV lower, by its relaxation alone, once the defect has moved to a site nearby, which isn't counted here. With the passivant: In HSE06 the far atoms' potential fits the model of charge +4 poorly, so its correction is less sure.", "HSE06": 4.99, "HISS": 5.12, "r²SCAN": 5.1}, {"member": "F", "note": "At mid-gap HSE06 has the charge +2 when bare, and +1 with the passivant. Bare: In HSE06's charge +2 the atoms that have moved or rebonded reach nearly or right across the cell, so that form may need its own periodic images. Bare: In r²SCAN charge +2 lies 1.34 eV lower, by its relaxation alone, once the defect has moved to a site nearby, which isn't counted here. With the passivant: In r²SCAN charge +1 lies 0.36 eV lower, by its relaxation alone, once the defect has moved to a site nearby, which isn't counted here.", "HSE06": 5.68, "HISS": 5.82, "r²SCAN": 6.12}, {"member": "H", "note": "At mid-gap HSE06 has the charge +2 when bare, and +1 with the passivant. Bare: In HSE06's charge +2 the atoms that have moved or rebonded reach nearly or right across the cell, so that form may need its own periodic images. In HSE06's charge +3 the passivant has left the vacancy's neighbours, and bonds only to O177. The stack's own O177 lies within 1.2 Å of the vacant site, so that charge's energies and levels aren't those of an open vacancy. Bare: In r²SCAN charge +2 lies 1.36 eV lower, by its relaxation alone, once the defect has moved to a site nearby, which isn't counted here. With the passivant: In r²SCAN charge +1 lies 0.33 eV lower, by its relaxation alone, once the defect has moved to a site nearby, which isn't counted here. With the passivant: In HSE06 these atoms have left their sites in the clean stack, by up to 1.5 Å: in charge +3, O177. The energies and levels of such a charge include that rearrangement.", "HSE06": 2.64, "HISS": 2.65, "r²SCAN": 2.86}], "agreement": {"margin": 0.05, "all methods": {"on_each_member's_sign": {"agree": 3, "disagree": 0}, "on_each_pair's_order": {"agree": 3, "disagree": 0}}, "HISS against HSE06": {"on_each_member's_sign": {"agree": 3, "disagree": 0}, "on_each_pair's_order": {"agree": 3, "disagree": 0}, "mean_difference": 0.0933, "mean_absolute_difference_as_percent_of_the_mean_size": 2.1, "mean_absolute_difference_in_changes_between_members_as_percent_of_their_mean_size": 4.3}, "r²SCAN against HSE06": {"on_each_member's_sign": {"agree": 3, "disagree": 0}, "on_each_pair's_order": {"agree": 3, "disagree": 0}, "mean_difference": 0.257, "mean_absolute_difference_as_percent_of_the_mean_size": 5.8, "mean_absolute_difference_in_changes_between_members_as_percent_of_their_mean_size": 10.9}}}, {"quantity": "the energy that passivation takes up, in eV, with atoms exchanged with their elements and the Fermi level at mid-gap in Si", "methods_and_checks": ["Plane-wave PAW DFT, with waves that fade out about a cutoff of 510 eV and end at 561, the one k-point (¼, ¼, ¼) and 0.01 eV of Gaussian smearing. The meta-GGA r²SCAN and the screened hybrid HSE06 each relaxed all the atoms, at a fixed lattice. The learned potential PET-MAD proposed the forms. Each defect is in its lowest held charge, and a group such as OH is whole unless a note says otherwise. A layer's band edges are calculated apart, in the same functional on a k-mesh, and lined up by the potential at its inner atoms. They are the bulk material's, and lack a thin layer's confinement, though a monolayer's are those of the lone sheet. A crystal's have r²SCAN's shift from spin–orbit coupling, which nothing else has, and a glass's lie in the tails of its bands. Against 10 measured activation energies of H₂'s reaction with dangling bonds and of the H's loss, with zero-point terms, HSE06 was 0.35 eV off on average (16% of their size). That missed our marks, but beat predicting no change between like cases. The others' mean misses were: HISS 0.36 eV (17%), r²SCAN 0.39 eV (18%). At the Si and Ge of a channel, its barriers counted from H₂ in the gas were on average 0.33 eV too low (21%), and its energies to free an H atom 0.48 eV too high (18%). Some of the measured barriers count from H₂ dissolved in the oxide, which could move that first error by 0.1 eV (6%) either way. Those are all in Si, SiGe, SiC or SiO₂, and no other material's, passivant's or step's energy was checked. r²SCAN's anharmonic X–H stretches were on average 2.6% from 12 measured ones, some of them on free surfaces. That failed our check, as it did no better between like cases than predicting no change. Against 10 measured levels of dangling bonds at Si and SiC under SiO₂, HSE06 was 0.58 eV off on average (28% of the gap). That failed our check, as it did no better between like cases than predicting no change. On Si its +1/0 levels were on average 0.31 eV too low (28%), and its 0/−1 levels 0.13 eV too high (12%). On SiC those of a C adatom over a second-layer C, which may not be the measured centre, were 2.01 eV too high (62%). Against 46 measured levels of main-group defects in bulk crystals, placed in the middle of such stacks' channels, HSE06 gave a value for 43, and was 0.13 eV off on average (7% of the gap). That missed our marks, but beat predicting no change between like cases. Against 24 measured levels of transition metals placed likewise, HSE06 was 0.18 eV off on average (13% of the gap). That passed our check. Against 9 measured levels in insulators, which are less surely assigned, HSE06 gave a value for 7, and was 0.54 eV off on average (8% of the insulator's calculated gap), mostly too low. That missed our marks, but beat predicting no change between like cases. Against 36 measured valence offsets at insulators, HSE06 was 0.73 eV off on average (36% of their size), mostly too low. That missed our marks, but beat predicting no change between like cases. HSE06's isotropic hyperfine couplings were a median of 22% from 9 measured ones. That missed our marks, but beat predicting no change between like cases. For HfO₂ on Si(001), the HSE06 barrier for holes from Si into amorphous HfO₂, as a mean over its interfaces, is 0.20 eV (8%) under the median of 6 laboratories' measurements, which span 0.6 eV. For HfO₂ on Si(001), the HSE06 barrier for electrons from the valence edge of Si into amorphous HfO₂, as a mean over its interfaces, is 0.07 eV (2%) under one laboratory's measurement. "], "members": [{"member": "2 H", "note": "At mid-gap HSE06 has the charge +2 when bare, and +2 with the passivant. Bare: In HSE06's charge +2 the atoms that have moved or rebonded reach nearly or right across the cell, so that form may need its own periodic images. In HSE06's charge +4 the passivant has left the vacancy's neighbours, and bonds only to O112 and O193. The stack's own O177 lies within 1.2 Å of the vacant site, so that charge's energies and levels aren't those of an open vacancy. Bare: In r²SCAN charge +2 lies 1.36 eV lower, by its relaxation alone, once the defect has moved to a site nearby, which isn't counted here. With the passivant: In HSE06 the far atoms' potential fits the model of charge +4 poorly, so its correction is less sure.", "HSE06": -0.46, "HISS": -0.6, "r²SCAN": -0.43}, {"member": "F", "note": "At mid-gap HSE06 has the charge +2 when bare, and +1 with the passivant. Bare: In HSE06's charge +2 the atoms that have moved or rebonded reach nearly or right across the cell, so that form may need its own periodic images. Bare: In r²SCAN charge +2 lies 1.34 eV lower, by its relaxation alone, once the defect has moved to a site nearby, which isn't counted here. With the passivant: In r²SCAN charge +1 lies 0.36 eV lower, by its relaxation alone, once the defect has moved to a site nearby, which isn't counted here.", "HSE06": -4.9, "HISS": -5.18, "r²SCAN": -5.27}, {"member": "H", "note": "At mid-gap HSE06 has the charge +2 when bare, and +1 with the passivant. Bare: In HSE06's charge +2 the atoms that have moved or rebonded reach nearly or right across the cell, so that form may need its own periodic images. In HSE06's charge +3 the passivant has left the vacancy's neighbours, and bonds only to O177. The stack's own O177 lies within 1.2 Å of the vacant site, so that charge's energies and levels aren't those of an open vacancy. Bare: In r²SCAN charge +2 lies 1.36 eV lower, by its relaxation alone, once the defect has moved to a site nearby, which isn't counted here. With the passivant: In r²SCAN charge +1 lies 0.33 eV lower, by its relaxation alone, once the defect has moved to a site nearby, which isn't counted here. With the passivant: In HSE06 these atoms have left their sites in the clean stack, by up to 1.5 Å: in charge +3, O177. The energies and levels of such a charge include that rearrangement."}]}]}